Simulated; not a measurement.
{"film": "amorphous In–Ga–Zn oxide (In:Ga:Zn = 1:3:6)", "defect": "one added H", "method": "Plane-wave PAW DFT in VASP 6.6.1, with the potentials In_d, Ga_d_GW, Zn, O and H, at 450 eV, in a periodic amorphous cell of about 72 metal atoms, made self-consistent at the one k-point (¼, ¼, ¼). Each run begins with a rough one in PBEsol, which in a charged cell gives a BRMIX warning, as it starts from neutral atoms. Every run is a single point at a structure that r²SCAN relaxed in our DFT code, in a cell that a learned potential had quenched. A defect's structure is a minimum from a search about one site. It needn't be the lowest there, nor its charge the stable one. The cell has one defect for about 100 O, and a uniform background cancels any charge. Its O are matched to the perfect film's by the least movement, which also names any vacant site, and a distance from the defect is from the nearest of that site and its H. The O K edge is the absorption of X-rays by one O's 1s electron, in the dipole approximation, as the mean of three polarisations. The cell is made self-consistent, without spin, with a whole 1s electron or half of one taken from that O and from the cell, in the meta-GGA r²SCAN or LAK. With that density held, the empty levels are found at four special k-points. A line's energy is its level, plus the cost in total energy of the whole hole in the same functional, plus one constant for each method, which puts crystalline ZnO's highest peak at 537.6 eV, the median of seven published spectra, which span 1.1 eV. Lines are Gaussians, 1 eV wide at half height, and there are no vibrations or excitations of a second electron. Everything is for 528 to 548 eV. The edge is where the cross-section first reaches 0.25 Mb, the mean energy is weighted by it, and a peak is a maximum that stands out by 3% of the highest. An initial-state shift is the depth of r²SCAN's 1s level with no hole, less the mean in the perfect cell. For that, the levels of the half of the atoms that lie furthest from the defect are aligned with the perfect cell's. The O is the hydroxyl's, or at a vacancy the one within 4 Å whose level the vacancy changes most, up or down. It's compared with the O at the same site of the perfect film. A film's spectrum would be the mean over all its O. The initial-state shifts aren't corrected for the charged defect's periodic images or background. In, Ga and Zn count as bonded to O within 2.65, 2.35 and 2.5 Å, and to H within 2.45, 2.2 and 2.25, and H to O within 1.3.", "film's_making": "The film is modelled by 8 cubic, periodic and stoichiometric cells of 154 atoms, with no surface and no hydrogen of their own. A learned potential cooled each from a melt, at 10 K/ps from 1,900 to 700 K, at no pressure. r²SCAN relaxed the cells to zero pressure, though a cube keeps a shear stress of about 1 GPa, and aged them: it put a vacancy (neutral, and +2) or a proton at each O, or a hydride beside each metal atom, relaxed, undid that and relaxed again, and kept any form that was over 0.04 eV lower with no O–O or metal–metal bond. A wider search can still find lower ones. A sputtered or ALD film isn't made so, and its structure may differ.", "known_errors": "At three sites in r²SCAN with a whole hole, a 3×3×3 mesh in place of the four k-points changed the cross-section by 1% on average, and moved the edge and peaks by at most 0.1 eV, though a faint peak can come or go. No larger cell was tried, and no second code has repeated a spectrum.", "lab_check": "Six measured peaks of crystalline β-Ga₂O₃, In₂O₃ and Mg(OH)₂ were compared with our nearest ones. On the scale that we had fixed beforehand, from the highest peaks of ZnO and MgO, r²SCAN's with a whole hole were 1.0 eV off on average, or 30% of the peaks' spacing, which misses our bar of 15%. That matched different peaks of MgO, so after seeing the spectra we set the scale here on ZnO alone. On it the miss is 0.5 eV (15%) with a whole hole in either functional, which is no fresh test. Half a hole does as well on the oxides, but gives no separate first peak in the hydroxide. The heights weren't checked, and we found no measured spectrum of a film like these or of a defect.", "series": "O K edges: added H atoms in amorphous In–Ga–Zn oxide (In:Ga:Zn = 1:3:6)", "cell": {"name": "cell 7, site 73", "atoms_with_no_defect": "In7 Ga21 Zn42 O84", "side_Å": 12.59, "film's_density_g/cm³": 5.44}, "charge": "+1", "hydrogen_is": "a hydroxyl", "atoms_within_4_Å_of_the_defect_or_described_below,_by_their_numbers_in_this_cell,_xyz_in_Å": "H 154: 0.00 0.00 0.00; O 87: -0.24 0.96 -0.11; O 139: 0.66 -1.42 0.60; Zn 31: 0.73 2.13 1.12; Ga 13: 1.50 -0.81 2.13; In 5: -1.54 1.87 -1.38; O 77: 2.22 0.89 1.73; Zn 38: -0.73 -2.80 0.84; Zn 56: -0.46 -1.92 -2.34; Zn 36: 1.68 -2.86 -0.28; O 84: 2.95 0.23 -1.54; O 73: -1.51 -2.81 -0.99; Ga 11: 3.23 1.21 0.04; O 104: 2.04 2.84 -0.21; O 70: 0.88 -0.95 -3.33; O 94: 0.37 -0.51 3.56; O 103: -3.23 1.75 -0.18; Ga 25: 2.07 0.45 -3.11; O 145: -0.06 2.55 2.79; O 134: -1.69 1.17 -3.29", "O": "atom 87", "is": "a hydroxyl's O", "neighbours_(and_how_many_O_each_metal_has)": "Zn at 1.96 Å (4 O), In at 2.03 Å (4 O); H at 0.993 Å", "from_the_defect_Å": 0.99, "in_the_perfect_film": "Zn at 1.92 Å (4 O), Zn at 1.94 Å (4 O), In at 2.02 Å (4 O)", "moved_from_there_Å": 0.37, "initial-state_shift_in_r²SCAN_eV": 0.23, "of_which_the_change_from_the_perfect_film_eV": 0.59, "absorption_in_the_perfect_film": {"cross-section_in_Mb_at_every_0.5_eV_from_528_eV": {"r²SCAN, whole hole": "0.00 0.00 0.00 0.00 0.01 0.07 0.17 0.28 0.44 0.63 0.75 0.82 0.77 0.75 0.82 0.89 0.87 0.79 0.72 0.65 0.59 0.55 0.53 0.52 0.50 0.46 0.39 0.33 0.33 0.41 0.49 0.48 0.41 0.36 0.34 0.33 0.35 0.37 0.39 0.42 0.41", "r²SCAN, half a hole": "0.00 0.00 0.00 0.00 0.03 0.09 0.21 0.33 0.44 0.52 0.65 0.77 0.82 0.85 0.90 0.94 0.95 0.97 0.97 0.88 0.76 0.69 0.69 0.68 0.63 0.55 0.44 0.40 0.47 0.56 0.59 0.53 0.46 0.42 0.39 0.39 0.40 0.42 0.44 0.44 0.42", "LAK, whole hole": "0.00 0.00 0.00 0.00 0.02 0.09 0.18 0.29 0.50 0.69 0.80 0.81 0.75 0.75 0.81 0.83 0.79 0.74 0.69 0.62 0.57 0.55 0.52 0.50 0.46 0.42 0.37 0.31 0.32 0.41 0.48 0.46 0.38 0.34 0.32 0.33 0.36 0.37 0.39 0.41 0.40"}, "peaks_in_eV_(and_Mb)": {"r²SCAN, whole hole": "533.5 (0.82), 535.6 (0.89), 543.2 (0.50)", "r²SCAN, half a hole": "536.8 (0.98), 542.9 (0.59)", "LAK, whole hole": "533.3 (0.82), 535.3 (0.83), 543.1 (0.48)"}, "edge_eV": {"r²SCAN, whole hole": 531.39, "r²SCAN, half a hole": 531.16, "LAK, whole hole": 531.35}, "mean_energy_eV": {"r²SCAN, whole hole": 538.44, "r²SCAN, half a hole": 538.63, "LAK, whole hole": 538.35}}, "absorption_with_the_defect": {"cross-section_in_Mb_at_every_0.5_eV_from_528_eV": {"r²SCAN, whole hole": "0.00 0.00 0.00 0.00 0.00 0.00 0.00 0.04 0.13 0.20 0.25 0.33 0.42 0.47 0.51 0.57 0.66 0.75 0.74 0.79 0.98 1.21 1.27 1.23 1.25 1.07 0.72 0.50 0.40 0.37 0.36 0.39 0.46 0.50 0.49 0.44 0.43 0.43 0.38 0.34 0.33", "r²SCAN, half a hole": "0.00 0.00 0.00 0.00 0.00 0.00 0.01 0.05 0.14 0.23 0.29 0.32 0.35 0.41 0.46 0.51 0.60 0.62 0.58 0.63 0.79 0.93 0.87 0.76 0.98 1.37 1.54 1.30 0.85 0.62 0.55 0.59 0.65 0.65 0.58 0.54 0.58 0.54 0.46 0.42 0.39", "LAK, whole hole": "0.00 0.00 0.00 0.00 0.00 0.00 0.01 0.05 0.14 0.19 0.24 0.36 0.46 0.50 0.54 0.60 0.69 0.73 0.70 0.76 0.96 1.17 1.21 1.19 1.21 1.03 0.70 0.49 0.40 0.37 0.36 0.37 0.44 0.49 0.48 0.44 0.42 0.42 0.39 0.35 0.33"}, "peaks_in_eV_(and_Mb)": {"r²SCAN, whole hole": "538.8 (1.28), 544.6 (0.50)", "r²SCAN, half a hole": "536.3 (0.63), 538.6 (0.94), 541.0 (1.54), 544.3 (0.66)", "LAK, whole hole": "538.8 (1.21), 544.7 (0.49)"}, "edge_eV": {"r²SCAN, whole hole": 533.03, "r²SCAN, half a hole": 532.6, "LAK, whole hole": 533.05}, "mean_energy_eV": {"r²SCAN, whole hole": 539.74, "r²SCAN, half a hole": 540.43, "LAK, whole hole": 539.69}}, "change_from_the_perfect_film_eV": {"edge": {"r²SCAN, whole hole": 1.64, "r²SCAN, half a hole": 1.44, "LAK, whole hole": 1.7}, "mean energy": {"r²SCAN, whole hole": 1.29, "r²SCAN, half a hole": 1.79, "LAK, whole hole": 1.34}}, "run_times": ["r²SCAN ground state, with core levels and field gradients, in VASP, 2 runs (154 to 155 atoms): 504 to 667 s each on 16 vCPUs (AMD EPYC).", "r²SCAN single point with a core hole, and its absorption at that density, in VASP, 2 runs (154 to 155 atoms): 1,240 to 2,414 s each on 16 vCPUs (AMD EPYC, Intel Xeon).", "r²SCAN single point with half a core hole, and its absorption at that density, in VASP, 2 runs (154 to 155 atoms): 1,159 to 2,453 s each on 16 vCPUs (AMD EPYC, Intel Xeon).", "LAK single point with a core hole, and its absorption at that density, in VASP, 2 runs (154 to 155 atoms): 1,710 to 2,784 s each on 16 vCPUs (AMD EPYC).", "LAK ground state, with core levels and field gradients, in VASP, 2 runs (154 to 155 atoms): 756 to 787 s each on 16 vCPUs (AMD EPYC, Intel Xeon)."]}